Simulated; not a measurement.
{"property": "core-level binding energies and their shifts (XPS)", "surface": "bare Al(111)", "species": "HfCl4 (hafnium tetrachloride), adsorbed whole. Its Hf is bonded to 3 Al of the surface; 2 of its Cl are each bonded to 1 Al of the surface.", "structure_from": "r²SCAN+rVV10 in our DFT code relaxed it, after a search with a learned potential. It's the lowest structure found in which the adsorbate stays whole, and its reactions, which may lead lower, weren't searched for. In that functional it lies at -0.88 eV from the clean slab and the free adsorbate.", "series": ["Core levels after adsorption of compounds of Hf on bare Al(111), changing the ligands", "Core levels after adsorption of the compounds MCl4 on bare Al(111), changing the central atom M", "Core levels after adsorption of HfCl4 on the close-packed faces of bare metals, changing the metal"], "slab": "The slab was cut from the bulk crystal, with 4 atomic layers. The lowest 2 are held at the bulk's places. Here its cell has 64 Al, Hf and 4 Cl in all, on 1.10 nm², which makes 0.91 of the added species per nm².", "definition": "A binding energy is the energy that takes one electron out of that atom's core shell, with the other electrons relaxed and the nuclei held, as in the main line of an X-ray photoelectron spectrum (XPS). It counts from the Fermi level. For a shift from a gas, the clean face's work function is added. A shift is this line less the other, so that a positive one is a higher binding energy. Its initial-state part is the change in the depth of the shell's Kohn–Sham level without a hole, and its final-state part is the rest, which is negative where the hole is better screened. Satellites, multiplets and vibrations are left out.", "method": "Plane-wave PAW DFT in VASP 6.6.1, in r²SCAN, RPBE and PBEsol, all on that one structure, with a cutoff of 450 eV, real-space projectors, Gaussian smearing of 0.15 eV, a Γ-centred 3×3 mesh, and the Coulomb kernel cut off across the vacuum. The PAW files are Al_GW, Hf_sv_GW and Cl_GW. Each energy is the difference of two self-consistent total energies, with and without the hole (ΔSCF). The hole is spherical and has no spin, and the rest of the core is frozen. The runs have no spin. The electron goes to the Fermi level. Our own classical correction, for a charge and its mirror image with the calculated dipole, takes out the repulsion of the hole's periodic images. Charges are Bader's, from critic2, and count the hole's own. They're only a rough guide to a shift, since a hole makes its atom's basin swell, and the border between two atoms of one element moves easily. So a species' gain of Bader electrons overstates what the hole draws from the slab, most of all where its atom is bonded to the surface. A bond here is a distance within about 0.4 Å of the sum of two covalent radii.", "scale": "The calculation gives only differences, so each functional is made to match one measured line of each element, which no shift depends on: Hf 4f7/2 at 14.2 eV from the Fermi level in hafnium (as given by the X-Ray Data Booklet); Cl 2p3/2 at 207.39 eV in HCl gas (as given by Beach, 1985); Al 2p3/2 at 72.7 eV from the Fermi level in aluminium (as given by Preobrajenski et al., 2021).", "known_errors": "Our lab check was on faces of metals, clean and with atoms or small molecules. r²SCAN missed 19 measured shifts of the substrate's own top atoms by 0.07 eV on average, or 20% of their mean size (RPBE by 0.06 eV and PBEsol by 0.06 eV), and by 0.1 at most, and had the right sign in 15 of the 15 of 0.2 eV or more. It missed 34 binding energies by 0.20 eV on average, or 0.05% (RPBE by 0.26 eV and PBEsol by 0.27 eV), and by 0.7 at most. In a change of those from one species or surface to another it missed by 0.29 eV, or 23% of the changes' mean size. That met our own marks. It had no case like this one, with such a species on this sort of substrate, so these values' errors may be larger. A transition metal's own line in a compound is less sure: r²SCAN missed 6 measured shifts of Ti, Cr, Fe and Co between gases by 0.45 eV on average, or 18% (HSE06 by 0.30 eV). The scale of Hf is set in a metallic crystal, and carries over to other materials less well. On such scales r²SCAN's binding energies of gases were off from measurements by -0.1 to +0.1 eV for Sn, -1.2 to -0.3 eV for Ti, -1.1 to -0.3 eV for Cr, +0.3 to +0.4 eV for Fe and +0.2 to +0.9 eV for Co (at most 0.3%), and no other element was tested. A distance between such a line and another element's has that error too, and shifts between like compounds should be surer. On the molecules by which we chose the PAW files, r²SCAN's shifts differed on average from those of all-electron PySCF, whose whole core relaxes, by 0.04 eV for Hf (2%; 3 molecules; 0.25 eV in the final-state part alone), 0.09 eV for Cl (3%; 7 molecules; 0.03 eV in the final-state part alone) and 0.15 eV for Al (6%; 6 molecules; 0.09 eV in the final-state part alone). In tests on Al, Cu or Ru, a line moved by 0.02 eV on average and 0.07 at most with the holes twice as far apart, at the same coverage (6 holes, in PBEsol); by 0.01 eV on average and 0.02 at most with a finer k-mesh (6 holes, in PBEsol); by 0.04 eV on average and 0.14 at most with a cutoff of 600 eV and exact projectors (6 holes, in r²SCAN). At the top of a tall species the holes' distance moved one by 0.11 eV. No thicker slab of a metal was tested. No shift of a surface species from a free molecule was checked against measurements, and such a one also has the error of the face's vacuum level. The lines are for this coverage, and include the field of the species in the other cells. In three PBEsol tests outside metals, a quarter of the coverage moved a line by 0.14 to 0.37 eV, or 14 to 27% of the species' change to the vacuum level. A line also depends on its structure: bonds 0.02 Å shorter moved one molecule's Hf 4f by 0.22 eV.", "substrate": {"about": "Its own lines are of a hole in a supercell of 64 atoms of the bulk crystal, at the slab's calculated lattice. The scales' crystals have lattices of their own, so even a pure metal's line can differ a little from the one that sets its scale.", "binding_energy_eV": {"Al 2p3/2": {"r²SCAN": 72.65, "RPBE": 72.64, "PBEsol": 72.64}}, "clean_face's_work_function_eV": {"r²SCAN": 4.07, "RPBE": 3.97, "PBEsol": 4.1}, "work_function_with_the_species_in_r²SCAN_eV": 4.95}, "lines": [{"line": "Hf 4f7/2", "atom": "Hf1", "which_is": "Hf in HfCl4, bonded to 4 Cl, and to 3 Al of the surface", "atoms_like_it_with_itself": 1, "bond_lengths_ang": {"Cl": [2.35, 2.36, 2.54, 2.55], "surface Al": [2.91, 2.92, 3.23]}, "height_over_the_clean_face's_outermost_heavy_atom_ang": 2.5, "binding_energy_eV": {"r²SCAN": 15.9, "RPBE": 15.77, "PBEsol": 15.68}, "shifts": [{"from": "free HfCl4's Hf bonded to 4 Cl", "eV": {"r²SCAN": -4.3, "RPBE": -4.18, "PBEsol": -4.11}, "initial-state_part_in_r²SCAN_eV": -1.09, "final-state_part_in_r²SCAN_eV": -3.21}], "in_r²SCAN": {"bader_charge_without_and_with_the_hole_e": [1.91, 1.35], "species'_gain_of_bader_electrons_with_the_hole": 1.38, "correction_for_the_hole's_images_already_included_eV": 0.0}}, {"line": "Cl 2p3/2", "atom": "Cl2", "which_is": "Cl in HfCl4, bonded to Hf, and to Al of the surface", "atoms_like_it_with_itself": 2, "bond_lengths_ang": {"Hf": [2.54], "surface Al": [2.38]}, "height_over_the_clean_face's_outermost_heavy_atom_ang": 2.7, "binding_energy_eV": {"r²SCAN": 199.02, "RPBE": 199.02, "PBEsol": 199.06}, "shifts": [{"from": "free HfCl4's Cl bonded to Hf", "eV": {"r²SCAN": -3.04, "RPBE": -3.04, "PBEsol": -2.97}, "initial-state_part_in_r²SCAN_eV": -0.55, "final-state_part_in_r²SCAN_eV": -2.49}], "in_r²SCAN": {"bader_charge_without_and_with_the_hole_e": [-0.79, -0.12], "species'_gain_of_bader_electrons_with_the_hole": 0.55, "correction_for_the_hole's_images_already_included_eV": -0.02}}, {"line": "Cl 2p3/2", "atom": "Cl3", "which_is": "Cl in HfCl4, bonded to Hf", "atoms_like_it_with_itself": 2, "bond_lengths_ang": {"Hf": [2.35]}, "height_over_the_clean_face's_outermost_heavy_atom_ang": 3.6, "binding_energy_eV": {"r²SCAN": 198.57, "RPBE": 198.61, "PBEsol": 198.63}, "shifts": [{"from": "free HfCl4's Cl bonded to Hf", "eV": {"r²SCAN": -3.49, "RPBE": -3.45, "PBEsol": -3.41}, "initial-state_part_in_r²SCAN_eV": -1.33, "final-state_part_in_r²SCAN_eV": -2.16}], "in_r²SCAN": {"bader_charge_without_and_with_the_hole_e": [-0.62, 0.02], "species'_gain_of_bader_electrons_with_the_hole": 0.71, "correction_for_the_hole's_images_already_included_eV": -0.07}}, {"line": "Al 2p3/2", "atom": "Al4", "which_is": "surface Al bonded to 7 Al, and to Cl and Hf of the species", "atoms_like_it_with_itself": 1, "bond_lengths_ang": {"Al": "2.82 to 3.02", "species Cl": [2.38], "species Hf": [3.23]}, "height_over_the_clean_face's_outermost_heavy_atom_ang": 0.3, "binding_energy_eV": {"r²SCAN": 73.13, "RPBE": 73.13, "PBEsol": 73.12}, "shifts": [{"from": "the substrate's own line", "eV": {"r²SCAN": 0.48, "RPBE": 0.49, "PBEsol": 0.48}, "initial-state_part_in_r²SCAN_eV": 0.47, "final-state_part_in_r²SCAN_eV": 0.01}], "in_r²SCAN": {"bader_charge_without_and_with_the_hole_e": [0.56, -0.66], "correction_for_the_hole's_images_already_included_eV": 0.0}}, {"line": "Al 2p3/2", "atom": "Al5", "which_is": "surface Al bonded to 6 Al, and to Cl of the species", "atoms_like_it_with_itself": 1, "bond_lengths_ang": {"Al": [2.82, 2.84, 2.85, 2.85, 2.86, 2.87], "species Cl": [2.36]}, "height_over_the_clean_face's_outermost_heavy_atom_ang": 0.3, "binding_energy_eV": {"r²SCAN": 73.15, "RPBE": 73.16, "PBEsol": 73.15}, "shifts": [{"from": "the substrate's own line", "eV": {"r²SCAN": 0.5, "RPBE": 0.51, "PBEsol": 0.51}, "initial-state_part_in_r²SCAN_eV": 0.5, "final-state_part_in_r²SCAN_eV": 0.0}], "in_r²SCAN": {"bader_charge_without_and_with_the_hole_e": [0.59, -0.62], "correction_for_the_hole's_images_already_included_eV": 0.0}}, {"line": "Al 2p3/2", "atom": "Al6", "which_is": "surface Al bonded to 9 Al, and to Hf of the species", "atoms_like_it_with_itself": 2, "bond_lengths_ang": {"Al": "2.79 to 2.90", "species Hf": [2.91]}, "height_over_the_clean_face's_outermost_heavy_atom_ang": 0.0, "binding_energy_eV": {"r²SCAN": 72.4, "RPBE": 72.46, "PBEsol": 72.48}, "shifts": [{"from": "the substrate's own line", "eV": {"r²SCAN": -0.25, "RPBE": -0.18, "PBEsol": -0.16}, "initial-state_part_in_r²SCAN_eV": -0.27, "final-state_part_in_r²SCAN_eV": 0.02}], "in_r²SCAN": {"bader_charge_without_and_with_the_hole_e": [-0.13, -1.57], "correction_for_the_hole's_images_already_included_eV": 0.0}}], "agreement_of_the_functionals": {"shifts_whose_sign_they_agree_on": 6, "shifts_whose_sign_they_disagree_on": 0, "their_mean_span": "0.08 eV, or 4% of the shifts' mean size"}, "clean_face's_top_atoms'_binding_energies_in_r²SCAN_eV": ["Al bonded to 9 Al, 0.0 Å deep: 72.58", "Al bonded to 12 Al, 2.3 Å deep: 72.63"], "structure": {"about": "In Å, with z along the outward normal. The atoms with lines are numbered, and the rest of the species and the slab's nearest atoms follow.", "cell_ang": [[11.281, 0.0, 0.0], [-5.641, 9.77, 0.0], [0.0, 0.0, 21.0]], "atoms": ["Hf1 0.00 0.00 0.00", "Cl2 -2.22 -1.24 0.16", "Cl3 1.01 -1.82 1.10", "Al4 -2.05 -1.16 -2.21", "Al5 2.14 1.22 -2.18", "Al6 0.77 -1.22 -2.52", "Cl -1.02 1.82 1.09", "Cl 2.22 1.24 0.18", "Al 0.77 -2.82 -4.82", "Al 2.17 -0.36 -4.79", "Al -0.67 -0.38 -4.78", "Al 2.19 -3.65 -2.50", "Al 3.59 -1.21 -2.52", "Al -0.65 -3.67 -2.51", "Al -0.69 1.28 -2.53", "Al 4.97 1.24 -2.52", "Al -4.88 -1.18 -2.53", "Al 3.56 3.68 -2.52", "Al -3.47 -3.62 -2.54", "Al 0.75 3.71 -2.52", "Al -3.51 1.28 -2.53", "Al 0.77 2.05 -4.79", "Al -2.05 -2.79 -4.80", "Al -3.45 -0.37 -4.81", "Al 3.56 2.05 -4.80"]}, "run_times": ["the ground state of a slab in VASP, in PBEsol and then RPBE and then r²SCAN (69 atoms): 910 s on 16 vCPUs (AMD EPYC).", "a core hole of a slab in VASP, in PBEsol and then RPBE and then r²SCAN, 6 runs (69 atoms): 497 to 792 s each on 16 vCPUs (AMD EPYC, Intel Xeon)."]}